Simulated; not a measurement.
{"formula": "V3Mo2Cr", "space_group": "Cmmm", "property": "magnetic ground state among collinear orders", "method": {"name": "r²SCAN", "program": "dft", "known_error": "On metals of V to Ni other than oxides and halides in our tests, it told rightly whether a magnet has a net moment or is an antiferromagnet in 82 of 96, made strong magnets' net moments 14% too large on average, and gave moments to 13 of 22 that have no magnetic order. Its competing phases and elements may have used any of our builds. Put on one zero, their energies agreed within 0.13 meV per atom in nine of ten, but about one magnetic run in fifty ended in another state."}, "notes": ["The moments are spins alone, and a site's is that within a sphere whose radius is about 0.4 of its atom's shortest bond.", "A label such as V1 counts that element's sites, in the structure's order.", "r²SCAN puts the magnetic metals Cr, Fe and Co too low in energy beside many of their compounds, so one that has been made can seem unstable, most of all where that element is among its competing phases.", "Plain r²SCAN's moments in the antiferromagnetic metals that we tested were about right where the measured ones are large, but 1 to 2 μB too high where those are about 2 μB or less. Plain r²SCAN also gives moments, small or large, to many metals that have no magnetic order."], "caution": "Some of these results are doubtful; see the notes after them.", "structure": {"cell": {"a": 4.268, "b": 12.835, "c": 6.068}, "sites": [["V", "4k", 0, 0, 0.2527], ["V", "8n", 0, 0.3323, 0.2532], ["Mo", "2b", 0.5, 0, 0], ["Mo", "2c", 0.5, 0, 0.5], ["Mo", "4i", 0, 0.1667, 0], ["Cr", "4j", 0, 0.1693, 0.5]], "relaxed_in": "r²SCAN", "starting_structure": "a calculated one from the Alexandria database"}, "values": {"magnetic_order": "antiferromagnetic", "kind_of_order_is_decided_in_this_method": true, "net_moment_μB_per_formula_unit": 0.0, "site_moments_μB": {"V1": [0.56, -0.56], "V2": [0.74, -0.74], "Mo2": [0.33, -0.33], "Cr": [1.84, -1.84]}, "list_of_orders": [{"order": "the ground state's order (spins opposed in all of the Cr–V2 pairs at 2.54 Å, none of the Cr–Cr pairs at 2.97 Å, all of the V2–V2 pairs at 3.10 Å, all of the Cr–Cr pairs at 6.04 Å and none at 6.08 Å)", "energy_meV_per_magnetic_atom": -9.7}, {"order": "spins opposed in all of the Cr–V2 pairs at 2.54 Å, none of the Cr–Cr pairs at 2.97 Å, none of the V2–V2 pairs at 3.10 Å, none of the Cr–Cr pairs at 6.04 Å and none at 6.08 Å (0.5 μB on V and 1.3 μB on Cr)", "energy_meV_per_magnetic_atom": 0}, {"order": "no moments", "energy_meV_per_magnetic_atom": 7.2}]}, "ground_state": {"method": "r²SCAN", "program": "dft", "energy_above_hull_meV_per_atom": 42}, "notes_on_the_results": {"notes": ["By their coarse meshes of k-points, the list's energies can be several meV off.", "Spins are opposed in all of the Cr–V2 pairs at 2.57 Å and in all at 2.61 Å. The spins form alternating (001) layers, 1.5 to 3.1 Å apart.", "This is the lowest state found from 65 collinear starts. The list's distances and energies, per V or Cr atom, are from rougher runs with fewer k-points, on the structure relaxed from parallel spins. With the two compared states relaxed and with the full k-points, this state lies 12.3 meV per V or Cr atom below the state that parallel spins led to. Some spins of a parallel start turned over by themselves, so there is no relaxed parallel state to compare with. The list leaves out further states, from +7.3 up."]}}